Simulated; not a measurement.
{"formula": "Fe3Ir", "space_group": "R-3m", "property": "magnetic ground state among collinear orders", "method": {"name": "r²SCAN", "program": "dft", "known_error": "On metals of V to Ni other than oxides and halides in our tests, it told rightly whether a magnet has a net moment or is an antiferromagnet in 82 of 96, made strong magnets' net moments 14% too large on average, and gave moments to 13 of 22 that have no magnetic order. Its competing phases and elements may have used any of our builds. Put on one zero, their energies agreed within 0.13 meV per atom in nine of ten, but about one magnetic run in fifty ended in another state."}, "notes": ["The moments are spins alone, and a site's is that within a sphere whose radius is about 0.4 of its atom's shortest bond.", "The values with spin–orbit coupling rest on a further run, with no atom moved and the spins started along c. All the others leave it out.", "Moments that are too large can reverse the polarisation's sign, as they do in iron.", "r²SCAN puts the magnetic metals Cr, Fe and Co too low in energy beside many of their compounds, so one that has been made can seem unstable, most of all where that element is among its competing phases.", "In our tests r²SCAN made most magnetic metals' net moments too large, a few by over half. A weak moment can be several times too large, and even a large one may not be real.", "The magnetic orders were compared without spin–orbit coupling, which is strong on Ir, and can change which is lowest."], "caution": "Some of these results are doubtful; see the notes after them.", "structure": {"cell": {"a": 8.215, "c": 2.633}, "sites": [["Fe", "9d", 0.5, 0, 0.5], ["Ir", "3b", 0, 0, 0.5]], "relaxed_in": "r²SCAN", "starting_structure": "a calculated one from the Alexandria database"}, "values": {"magnetic_order": "ferromagnetic", "kind_of_order_is_decided_in_this_method": true, "net_moment_μB_per_formula_unit": 9.5, "magnetisation_T": 2.16, "site_moments_μB": {"Fe": 3.01, "Ir": 0.85}, "spin_polarisation_at_fermi_level_percent": -20, "with_spin_orbit": {"sizes_of_spin_moments_μB": {"Fe": 3.0, "Ir": 0.81}, "net_spin_moment_μB_per_formula_unit": 9.44}, "without_it_on_the_same_k_points": {"sizes_of_spin_moments_μB": {"Fe": 3.0, "Ir": 0.84}, "net_spin_moment_μB_per_formula_unit": 9.47}, "list_of_orders": [{"order": "parallel spins", "energy_meV_per_magnetic_atom": 0}, {"order": "spins opposed in 1/6 of the Fe–Fe pairs at 2.53 Å, half at 2.63 Å and 1/3 at 4.11 Å", "energy_meV_per_magnetic_atom": 186}, {"order": "spins opposed in 1/3 of the Fe–Fe pairs at 2.53 Å, none at 2.63 Å and 2/3 at 4.11 Å", "energy_meV_per_magnetic_atom": 203}, {"order": "spins opposed in 1/3 of the Fe–Fe pairs at 2.53 Å, all at 2.63 Å and 1/3 at 4.11 Å", "energy_meV_per_magnetic_atom": 283}, {"order": "spins opposed in all of the Fe–Fe pairs at 2.53 Å, all at 2.63 Å and none at 4.11 Å", "energy_meV_per_magnetic_atom": 538}]}, "ground_state": {"method": "r²SCAN", "program": "dft", "energy_above_hull_meV_per_atom": 57}, "notes_on_the_results": {"notes": ["By their coarse meshes of k-points, the list's energies can be several meV off.", "The polarisation is averaged over about 0.1 eV, and is negative since it favours the minority spin.", "The crystal lies 57 meV per atom above another structure of this formula, one built by analogy with a form of Fe₃Co, in space group P4/mmm.", "This is the lowest state found from 11 collinear starts. The list's distances and energies, per Fe, are from rougher runs with fewer k-points, on the structure relaxed from parallel spins. With the two compared states relaxed and with the full k-points, the best other state of this shape (spins opposed in 1/3 of the pairs at 2.53 Å, none at 2.63 Å and 2/3 at 4.11 Å) lies 187 meV per Fe higher. One opposed order ends in a cell of another shape, which differs from this one by a strain of up to 35%, and lies 167 meV per Fe above this state. That isn't a coupling of the spins. The list leaves out further states, from +312 up."]}}